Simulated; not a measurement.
{"formula": "Cu3Ag", "space_group": "P4/mmm", "property": "dilute substitutional solute", "of": {"solute": "Al"}, "method": {"name": "r²SCAN supercell, relaxed in a fixed cell and corrected for its strain", "program": "dft", "known_error": "In pure non-magnetic metals, plain r²SCAN missed 22 measured heats of solution by 0.13 eV on average and up to 0.5, 32 changes of volume by 0.6 Å³ and up to 3.8, with transition metals' the worst, and 18 bindings with a vacancy by 0.07 eV and up to 0.2, and all three heats at saturation were 0.3 to 0.7 eV too high; no compound was checked."}, "notes": ["One atom of Al took the place of one of Ag or Cu in a supercell of 64 atoms that repeats every 10.4 Å, and the atoms were relaxed in the fixed cell. Each of three unlike sites was calculated.", "An element's sites are numbered in the order in which the structure lists them."], "caution": "The crystal's structure or ground state is in some doubt; see the notes after the results.", "structure": {"cell": {"a": 2.718, "c": 7.01}, "sites": [["Cu", "1a", 0, 0, 0], ["Cu", "2h", 0.5, 0.5, 0.2245], ["Ag", "1b", 0, 0, 0.5]], "relaxed_in": "r²SCAN", "starting_structure": "a calculated one from the Open Quantum Materials Database"}, "values": {"replaces": "Ag", "heat_of_solution_from_its_element_eV": -0.81, "chemical_potential_of_the_replaced_atom_for_that_heat_from_its_element_eV": 0.0, "heat_of_solution_at_saturation_eV": 0.01, "change_of_volume_Å3_per_solute_atom": -3.2}, "ground_state": {"method": "r²SCAN", "program": "dft", "energy_above_hull_meV_per_atom": 80, "magnetic_order": "none"}, "notes_on_the_results": {"notes": ["Its heat of solution on Ag is −0.81 eV, counted from fcc Al (space group Fm-3m), so dissolving it gives off heat. By these energies the host lies above a mixture of other phases, and so can't grow in equilibrium. The conditions that those would set stand in for its growth, with a chemical potential, counted from the element at 0 K, of 0.00 eV for Ag. The heat would be −0.77 eV on Cu1 and −0.67 eV on Cu2. At saturation the heat on Ag is 0.01 eV, with chemical potentials, counted from the elements at 0 K, of −0.82 eV for Al and 0.00 eV for Ag, in equilibrium with elemental Ag, elemental Cu and solid Cu₅Al from Alexandria. That heat depends on how stable solid Cu₅Al really is, for which only a predicted structure was used. With little or no cost even then, it may dissolve far beyond the dilute limit, or form a compound that isn't listed. The host lies 80 meV per atom above its competing phases of other formulas, and is taken as level with them for the chemical potentials, which is a convention: setting them by the host and some of those phases could move a heat by many times that much.", "With the Al on Ag, relaxing moves the nearest atoms: 4 Ag by 0.04 Å inwards; 8 Cu by 0.04 Å inwards. The Al stays on the site, and as nearest neighbours has 4 Ag at 2.67 Å and 8 Cu at 2.69 Å. By the cell's stress and the host's bulk modulus, each atom of Al would shrink the crystal by 3.2 Å³, or 25% of a mean atom's volume. This state has no moments, and no run started with one on the solute.", "On Cu1 the Al would change the volume by +2.5 Å³, and has 12 Cu at 2.51 to 2.72 Å. On Cu2 it would change the volume by +2.7 Å³, and has 8 Cu at 2.51 to 2.72 Å and 4 Ag at 2.74 Å.", "No site between the atoms was calculated. Each cell was relaxed again after the Al had been pushed 0.3 Å off its place, so that no symmetry could hold it. That gained no more than 0.02 eV. A lower form may still have been missed. Zero-point motion and the entropy of vibrations are left out.", "The remaining notes are on the crystal's structure and ground state.", "Another structure of this formula, one from OQMD in space group P4/nmm, lies 22 meV per atom below the crystal."]}, "run_times": {"this_property": ["Choice of a supercell: 3 s on 16 vCPUs (AMD EPYC).", "r²SCAN single point, 3 runs (4 atoms, 3,072 k-points): 13 to 14 s each on 4 vCPUs (Intel Xeon), summing to 41 s.", "r²SCAN single point, 6 runs (64 atoms): from 44 s (3×3×3 k-mesh, spin-polarised) to 2.2 min (192 k-points) on 16 vCPUs, summing to 8.1 min.", "r²SCAN relaxation in a fixed cell, 9 runs (64 atoms, 3×3×3 k-mesh, 4 steps): 19 s to 4.6 min each on 16 vCPUs, summing to 15 min.", "Together these used 6.1 vCPU-hours.", "Its runs, timed or not, include those on the perfect crystal, but not any shared ones behind its elements' energies and its competing phases."]}}